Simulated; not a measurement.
{"formula": "RuPt2Al3", "space_group": "P4/mmm", "property": "Bader charges", "method": {"name": "r²SCAN, with Bader's analysis of the density", "program": "our DFT code", "known_error": "In our tests on over 100 crystals, our DFT code's and VASP's mean charges of an element differed by 0.01 e in the median, and by about 0.3 e at most, in perchlorates, where our DFT code's match a calculation with all the electrons."}, "notes": ["Sites are numbered by element in the order of the structure's list, and are given only where an element's atoms differ by 0.05 e or more.", "A Bader charge is not an oxidation state: in a salt it's usually smaller, and in an alloy it also counts how the atoms share the space.", "Our own script averages the atoms' charges, and gives any maximum of the density on a bond between two like atoms of a non-metal or metalloid to those atoms.", "Electrons between the atoms, as in an electride, count as an atom's unless the density has a maximum there.", "The values leave out spin–orbit coupling."], "structure": {"cell": {"a": 3.096, "c": 8.714}, "sites": [["Ru", "1a", 0, 0, 0], ["Pt", "2g", 0, 0, 0.3352], ["Al", "1d", 0.5, 0.5, 0.5], ["Al", "2h", 0.5, 0.5, 0.1565]], "relaxed_in": "r²SCAN", "starting_structure": "a calculated one from the Alexandria database"}, "values": {"mean_charges_e": {"Ru": -2.22, "Pt": -2.11, "Al": 2.14}, "charges_of_unlike_sites_e": {"Al1": 2.21, "Al2": 2.11}, "mean_basin_volumes_Å3": {"Ru": 22.3, "Pt": 23.3, "Al": 4.9}}, "ground_state": {"method": "r²SCAN", "program": "our DFT code", "energy_above_hull_meV_per_atom": 59, "magnetic_order": "none"}, "run_times": {"this_property": ["Our DFT code, r²SCAN single point with Bader charges (6 atoms, 968 k-points): 15 s on 4 vCPUs (AMD EPYC)."]}}